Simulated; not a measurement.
{"formula": "RhSbP", "space_group": "P2_1/c", "property": "point defect", "of": {"defect": "P vacancy"}, "method": {"name": "r²SCAN supercell at one k-point, searched from several starting structures in PBEsol, corrected for its size, and set against HSE06's band edges", "program": "VASP 6.6.1, with our DFT code for the band edges and the permittivity, and pydefect 0.10.1 for the correction"}, "notes": ["Charges from +3 to −1 were calculated, in a supercell of 72 atoms whose images lie 11.5 Å apart. There, at one mean-value k-point, away from Γ, VASP relaxed eight defect structures with PBEsol, and then, with r²SCAN, the best at each charge that the defect held. A relaxation stops, often at its first step in the second functional, once it is predicted to gain under 4 meV more in the first or 8 meV in the second, and that gain is counted. One that runs out of steps may have up to 50 meV left. The size correction (after Kumagai and Oba) uses a static permittivity of 30 to 32 by axis.", "This method can miss carriers that trap themselves on low-spin Co in its oxides, so it may miss one on Rh here, and a shallow level may in truth be deep."], "caution": "The crystal's structure or ground state is in some doubt; see the notes after the results.", "values": {"host_band_gap_eV": 0.73, "stable_charges": [0, -1], "transition_levels": [{"charges": "0/-1", "above_valence_band_eV": 0.01, "below_conduction_band_eV": 0.73, "kind": "shallow acceptor"}], "formation_energy_with_fermi_level_at_valence_band_top_eV": {"0": 2.16, "-1": 2.17}, "formation_energy_with_fermi_level_in_mid_gap_eV": 1.8, "growth_for_these_energies": {"favours_the_defect": "most", "chemical_potentials_from_elements_at_0_K_eV": {"P": -0.65}, "in_equilibrium_with": ["solid RhSb₂ from the Materials Project", "solid Rh₂P from the Materials Project"]}, "opposite_growth": {"chemical_potentials_from_elements_at_0_K_eV": {"P": -0.58}, "in_equilibrium_with": ["solid RhP₂ from the Materials Project", "solid RhSb₃ from the Materials Project"], "adds_to_formation_energy_eV": 0.07}}, "structure": {"cell": {"a": 6.239, "b": 6.199, "c": 6.256, "beta": 113.52}, "sites": [["Rh", "4e", 0.2058, 0.0158, 0.2032], ["Sb", "4e", 0.3421, 0.6237, 0.1402], ["P", "4e", 0.1488, 0.1364, 0.8273]], "relaxed_in": "r²SCAN", "starting_structure": "a calculated one from the Alexandria database"}, "ground_state": {"method": "r²SCAN", "program": "our DFT code", "energy_above_hull_meV_per_atom": 0, "magnetic_order": "none"}, "notes_on_the_results": {"notes": ["Aligned by the mean electrostatic potential, HSE06's valence-band top lies 0.20 eV below r²SCAN's, and its conduction-band bottom 0.03 eV below r²SCAN's, whose gap is 0.56 eV with the supercell's settings. These values leave out spin–orbit coupling, which narrows the ground state's gap by 0.04 eV. Unless it is said below, a deep level stays put while those edges move, so its depth changes by that edge's shift.", "The level (0/−1) is shallow: no deeper state of its hole was found by a search that began in PBEsol, and a hydrogen-like model with a calculated band mass of 0.33 free-electron masses binds it by under 0.01 eV.", "At a charge of −1, its 3 nearest Rh (at first 2.35 Å away) move about 0.15 Å outwards, and its nearest Sb (at first 2.56 Å away) moves about 0.4 Å inwards.", "The remaining notes are on the crystal's structure and ground state.", "Without spin–orbit coupling, a narrow gap in r²SCAN of a compound of Sb, Te, Hg or Tl can be too wide as well as too narrow."], "on_the_method": {"known_error": "This sort of defect wasn't checked systematically, but donors' levels deeper than 0.1 eV were 0.4 eV from measured ones on average, and anion vacancies' 0.6 eV; formation energies were 0.5 eV off for Schottky and Frenkel pairs, nearly all in halides, and a like calculation of neutral oxygen vacancies was 0.8 eV off."}}, "run_times": {"this_property": ["Our DFT code, r²SCAN single point (12 atoms, 48 k-points): 12 s on 4 vCPUs (AMD EPYC).", "Our DFT code, HSE06 single point with band energies (12 atoms, 72 k-points, bands at 8 k-points): 3.5 min on 16 vCPUs (AMD EPYC).", "Our DFT code, r²SCAN single point with band energies (12 atoms, 96 k-points, bands at 4 k-points): 10 s on 4 vCPUs (AMD EPYC).", "Our DFT code, r²SCAN DFPT Γ-point phonons, permittivity and Born charges with their ground state (12 atoms, 180 k-points, 900-point k-mesh for the density and further k-points of its own for the field's response): 3.4 min on 16 vCPUs (AMD EPYC).", "pydefect, finite-size charge corrections, 7 runs: 2 to 3 s each on 4 vCPUs (AMD EPYC), summing to 15 s.", "Its runs, timed or not, include those on the perfect crystal, and any on an element, but not those behind its hull of competing phases."]}}